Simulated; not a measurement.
{"property": "local vibrational modes of a defect", "host": "germanium", "formula": "Ge", "defect": "Ga on a site of Ge paired with an interstitial H", "symbol": "Ga_Ge–H_i", "charge": "0", "space_group_of_the_host": "Fd-3m", "series": ["Local modes of an interstitial H paired with another defect, in germanium", "Local modes of Ga_Ge–H_i in germanium, by charge", "Local modes of Ga_Ge–H_i(0) across hosts"], "method": "Every value is calculated by DFT, and not measured, in the plane-wave PAW program VASP 6.6.1, and is in the meta-GGA r²SCAN unless it's under another method's name. The cell has 64 sites, on the measured lattice (at 298 K, doi:10.1107/S0021889875010965), with a shifted 2×2×2 k-mesh, a cutoff of 500 eV and the PAW files Ga_d_GW, Ge_d and H_GW. Each run began with a rough one in PBEsol. The form and spin that it starts from were the lowest at this charge in HSE06, in a search of many sites, shapes and spins in our DFT code, on an earlier build, in which this charge is stable for some Fermi levels. That leaves out states whose carrier spreads into the host's bands. Such a search misses a lower form in about 4% of cases. r²SCAN relaxed that start, and moved the light atom (H#1) by ±0.02 Å along three axes. The other force constants began as the perfect supercell's in r²SCAN, with guessed springs for new bonds. Those that a local mode needs were then calculated, by further moves along it, until at least 95% of it lay along calculated moves. That analysis is by our own code. To compare methods, r²SCAN, the screened hybrid HSE06 and the GGAs PBEsol and RPBE were each set to relax the defect in a cell of 64 sites with one k-point, and to move it there along the highest of those modes, up to three (only the highest of a degenerate set), allowing for a small change in their shape. All keep that one lattice. Each method's own would change its values. A stretch's anharmonic levels solve Schrödinger's equation on r²SCAN's curve along that mode alone. That leaves out its coupling to bends, rotation and the neighbours' own motion, which matters most for H between two atoms or in a strong hydrogen bond. There is no dispersion term, spin–orbit coupling, temperature or zero-point expansion of the lattice.", "lab_check": "For modes of H, r²SCAN passed a check against 43 measured lines, mostly stretches, in Si, Ge, III–V and II–VI compounds and oxides. Taking the anharmonic fundamental where one is given, it was 3.3% off on average and 12% at worst, and its changes between defects in one host were 15% off, with the right sign in all 61 that were over 3%. Ten of those stretches have only a harmonic value, which was 5% too high on average. With the same anharmonic shifts, HSE06 was about 4% off (mostly too high), PBEsol 6% (mostly too low) and RPBE 3%. Over both H and heavier atoms, 45 isotope shifts were 4.6% off. Most of the measured lines were read in abstracts, reviews and tables, and no mode in a gap of the host's bands was among them.", "known_error": "No larger cell was tried in this host. In silicon, a cell of this size with this k-mesh mostly gave wavenumbers up to 3% lower than one of 216 sites, and another structure for H beside Pt or Ag. Harder PAW files at 950 eV changed 115 defects' modes by 0.5% on average and 7% at most. Moving every atom changed three defects' by at most 0.2%. A mode near a band's edge can count as local in one cell and not in another, and one can be missed if it's weakly localised, above all in a gap, or if it lies mostly on a displaced neighbour. Under 1,000 cm⁻¹ HSE06's values, which come from its forces, are now and then rough. ", "definitions": "A local mode here lies outside the perfect crystal's phonon bands (over 1% above their top, or in a gap and 2.5% clear of them), and has at least 30% of its kinetic energy on the light atoms and their neighbours. The defect's other atoms may have modes of their own, which are given apart, and only where they were calculated and lie over 2% above the bands. The point group is that of the atoms within about 3 Å of the defect, to 0.05 Å. Modes that it makes degenerate are given as one, at their mean, since the cell's shape and its k-points can split them, and can lower the point group too. Wavenumbers are harmonic unless they're called anharmonic, and are for each element's commonest isotope. Whether a mode shows in infrared absorption or Raman scattering isn't calculated. A light atom's force constants and own wavenumbers are with every other atom held, along its three principal axes, and aren't lines of a spectrum. Its quartiles are those of the wavenumbers among which its kinetic energy along that axis is shared once all atoms move. Inside the host's bands these are rough, since they rest mostly on the perfect crystal's force constants, and are no sharp lines. A small v is a vacancy.", "notes": ["HSE06 has no value for a mode that may mix strongly with others in that method, or that it found unstable.", "PBEsol has no value for a mode that may mix strongly with others in that method, or that it found unstable.", "RPBE has no value for a mode that may mix strongly with others in that method, or that it found unstable."], "structure_in_r²SCAN": {"shape": "One H lies between the sites, with 1 Ge at 1.57 Å and 1 Ga at 1.70 Å. One Ga lies 0.44 Å from a 4-fold site of Ge, with 1 H at 1.70 Å and 3 Ge at 2.39 Å. Those two atoms are 1.70 Å apart.", "point_group": "Cs, but within 0.15 Å of C3v", "atoms_Å": {"H#1": "0.000 0.000 0.000", "Ge#2": "0.929 0.921 0.869", "Ga#3": "-0.956 -0.966 -1.024", "Ge#4": "-2.152 0.728 -2.218", "Ge#5": "2.180 2.171 -0.794", "Ge#6": "-2.155 -2.164 0.667", "Ge#7": "2.186 -0.734 2.122"}, "largest_force_left_eV/Å": 0.006}, "electrons_in_r²SCAN": {"net_spin_μB": 0, "least_gap_within_one_spin_at_the_k_point_eV": 0.87, "energies_of_other_net_spins_above_it_unrelaxed_with_64_sites_and_one_k_point_eV": {"2 μB": 0.88}}, "top_of_the_host's_phonon_bands_in_r²SCAN": "297 cm⁻¹, from the force constants of a perfect cell of 216 sites.", "local_modes": [{"r²SCAN_wavenumber_cm⁻¹": 2137, "degeneracy": 1, "lies": "620% above the host's phonon bands", "motion": "It mainly stretches Ge#2–H#1.", "shares_of_its_kinetic_energy": {"H#1": 0.99}, "moves_for_a_longest_of_1": {"H#1": "-0.58 -0.58 -0.57"}, "changes_of_bonds_with_those_moves": {"H#1–Ge#2": 1.01, "H#1–Ga#3": -1.0}, "direction_of_H#1's_move": "0° from a ⟨111⟩ direction", "isotopes_in_r²SCAN": [{"change": "D in place of H at H#1", "wavenumber_cm⁻¹": 1517, "shift_cm⁻¹": -620.8, "ratio_of_H's_to_D's": 1.409}], "anharmonic_in_r²SCAN": {"fundamental_cm⁻¹": "not given, as the stretch pulls on the neighbours too hard for one coordinate to describe it, which makes its harmonic value rough too", "change_in_Ge#2–H#1_in_Å_and_energy_in_eV": ["-0.320 1.221", "-0.160 0.250", "0.000 0.000", "0.160 0.203", "0.320 0.854", "0.480 2.216"]}, "by_method_with_64_sites_and_one_k_point_cm⁻¹": {"r²SCAN": 2069, "HSE06": 2054, "PBEsol": 1879, "RPBE": 1899}, "methods'_range_as_%_of_their_mean": 9.6}, {"r²SCAN_wavenumber_cm⁻¹": 321, "degeneracy": 1, "lies": "8% above the host's phonon bands", "shares_of_its_kinetic_energy": {"H#1": 0.39, "Ga#3": 0.16, "Ge#6": 0.09, "Ge#5": 0.08, "Ge#2": 0.04}, "moves_for_a_longest_of_1": {"H#1": "-0.59 -0.17 0.79", "Ga#3": "-0.05 -0.02 0.05", "Ge#5": "0.02 0.02 0.05", "Ge#6": "0.03 0.03 -0.03"}, "direction_of_H#1's_move": "13° from a ⟨110⟩ direction", "isotopes_in_r²SCAN": [{"change": "D in place of H at H#1", "no_value": "It then mixes with other modes, or no longer counts as local."}], "note": "In a cell of 64 sites with one k-point it changed its shape, or by over 6%, so its value is less sure, and the methods aren't compared on it."}, {"r²SCAN_wavenumber_cm⁻¹": 318, "degeneracy": 1, "lies": "7% above the host's phonon bands", "shares_of_its_kinetic_energy": {"H#1": 0.33, "Ga#3": 0.18, "Ge#4": 0.11, "Ge#7": 0.1, "Ge#2": 0.03}, "moves_for_a_longest_of_1": {"H#1": "0.57 -0.79 0.23", "Ga#3": "0.05 -0.07 0.02", "Ge#4": "-0.04 0.04 -0.04", "Ge#7": "-0.02 -0.05 -0.02"}, "direction_of_H#1's_move": "16° from a ⟨110⟩ direction", "isotopes_in_r²SCAN": [{"change": "D in place of H at H#1", "no_value": "It then mixes with other modes, or no longer counts as local."}], "note": "In a cell of 64 sites with one k-point it changed its shape, or by over 6%, so its value is less sure, and the methods aren't compared on it."}], "light_atoms_in_r²SCAN": [{"atom": "H#1", "neighbours_Å": {"Ge#2": 1.571, "Ga#3": 1.702}, "angle_between_them_°": 177, "principal_axes": [{"axis": "-0.58 -0.58 -0.57", "force_constant_eV/Å²": 16.8, "own_wavenumber_cm⁻¹": 2131, "quartiles_cm⁻¹": [2140, 2140, 2140]}, {"axis": "-0.72 0.05 0.69", "force_constant_eV/Å²": 0.27, "own_wavenumber_cm⁻¹": 269, "quartiles_cm⁻¹": [230, 280, 320]}, {"axis": "0.37 -0.81 0.44", "force_constant_eV/Å²": 0.26, "own_wavenumber_cm⁻¹": 263, "quartiles_cm⁻¹": [230, 250, 320]}], "harmonic_zero_point_energy_saved_by_D_meV": 48}], "bonds_by_method_with_64_sites_and_one_k_point_Å": {"H#1–Ge#2": {"r²SCAN": 1.579, "HSE06": 1.579, "PBEsol": 1.609, "RPBE": 1.603}}, "host_crystal": {"primitive_cell_Å": ["0.0000 2.8289 -2.8289", "-2.8285 -2.8288 0.0000", "0.0000 2.8289 2.8289"], "supercell_matrices": {"64 sites": [[2, 4, 2], [2, 0, 2], [2, 0, -2]]}}, "run_times": ["r²SCAN relaxation, force constants and local modes, in VASP, in the small cell, on a 2×2×2 k-mesh (65 atoms): 5,463 s on 32 vCPUs (Intel Xeon).", "r²SCAN relaxation and displacements, in VASP, in the small cell (65 atoms): 2,039 s on 16 vCPUs (AMD EPYC).", "HSE06 relaxation and displacements, in VASP, in the small cell (65 atoms): 5,248 s on 32 vCPUs (Intel Xeon).", "PBEsol relaxation and displacements, in VASP, in the small cell (65 atoms): 1,040 s on 16 vCPUs (AMD EPYC).", "RPBE relaxation and displacements, in VASP, in the small cell (65 atoms): 1,192 s on 16 vCPUs (AMD EPYC).", "r²SCAN single point at another spin, in VASP, in the small cell (65 atoms): 158 s on 32 vCPUs (AMD EPYC)."]}